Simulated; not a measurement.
{"material": "ScRh₃ on AlGaN₂(000-1)", "family": "contacts to nitride semiconductors", "design": {"semiconductor": "AlGaN2", "face": "(000-1)", "contact": "ScRh3"}, "name": "ScRh₃ on AlGaN₂(000-1)", "semiconductor": "AlGaN2", "semiconductor_face": "(000-1)", "contact": "ScRh3", "contact_structure": "relaxed from COD 2310176", "contact_space_group": "Pm-3m", "spin": "none, so any magnetic order is left out", "terminating_element": null, "segregated_element": null, "method": "Periodic cells of alternating semiconductor and contact, each with two interfaces and its own orientation of the contact, which takes the strain. The learned potential PET-MAD chose each cell's endings and arrangement. Our DFT code then relaxed all but the semiconductor's middle in r²SCAN (PAW, 480 eV). A barrier joins r²SCAN's Fermi level to the bulk's HSE06 band edges through the electrostatic potential in that middle, with spin–orbit coupling in the valence edge. It is the named face's, and the interface energy is the mean of that face's and the opposite one's. The interface energy is against the bulk semiconductor and the strained contact, whose strain energy is the learned potential's, at the chemical potentials given, which are in the middle of any range that is left free, and against the pure element for any added atoms. That with no reservoir has each cell at the potentials that favour it least, of those that the two crystals allow with the difference between the two mixed elements held as given. A relaxation has settled once its forces are under 0.12 eV/Å and the next step promises under 0.03 eV, or once they are under 0.35 eV/Å and two steps have gained under 0.03 eV.", "check_against_measurements": {"summary": "This method failed its comparison with measurements on such contacts. Against published electron barriers of 13 contacts on GaN and AlN, it was 1.16 eV off (root mean square), though studies of n-type and p-type layers differ by more than that among themselves. Within one study, the difference between two contacts was 1.00 eV off, which is worse than the 0.42 eV of predicting none. AlGaN₂, BN, most compounds and interface energies are unchecked. That comparison came before the search was made to favour stoichiometric faces, and a rerun of most of its cases was still worse than predicting none. The calculated gaps of GaN and AlN are 3.15 and 5.61 eV, against a measured 3.43 (Liu et al., MRS Proceedings) and 6.02 (Physical Review B 82, 075208, 2010). So these values are this method's, and aren't known to be a real contact's.", "properties": {}}, "notes": ["with one cell, the barrier is that of the arrangement found, and another search could give a different one", "across this face the ordered alloy is a stack of pure planes, and each face is tried with only three of its four endings, so which parent compound's layer the contact meets, and a surplus of up to a plane, needn't be a preference", "on this polar face the barrier is rough, as the potential's slope in the semiconductor's middle is followed in a straight line to the face", "every interface is clean and at 0 K; the search lets the outer 3 to 4 Å of each crystal mix, which for a reactive metal can take up most or all of the contact, as that may be only 11 Å thick", "the search is short and can miss the lowest arrangement, and the barriers have no image lowering or band bending", "the k-mesh is shifted to leave out the zone's centre, so states at a band's very edge aren't sampled; a negative barrier means that the Fermi level lies in the band, and its size is rough", "VASP supplied the band edges' small steps from the k-mesh to the true extrema, and the spin–orbit shift", "the two mixed elements' chemical potentials differ as the energies of formation of AlN and GaN do, or as nearly as the contact allows", "in choosing the cells, any more or less N than a stoichiometric face has was priced at whichever end of the semiconductor's range of chemical potentials favours it least", "AlGaN₂ is an ordered crystal, which stands for the alloy with equal parts", "the search could add or remove outer atoms, so the element that meets the contact needn't be the one that usually ends this face"], "electron_barrier_eV": 0.78, "hole_barrier_eV": 3.4, "hse06_band_gap_eV": 4.18, "interface_energy_J_per_m2": 0.56, "interface_energy_with_no_reservoir_J_per_m2": 2.19, "values_are": "means over the cells", "cells_without_a_result": 0, "barrier_standard_error_eV": 0.27, "barrier_standard_error_is": "from the 0.27 eV by which such a contact's cells usually scatter", "chemical_potentials_against_the_elements_eV": {"Al": -2.6, "Ga": -0.65, "N": -0.65, "Sc": -1.31, "Rh": -0.44}, "cells": [{"contact_face": "(111)", "contact_strains_percent": [-1.1, -1.1], "area_angstrom2": 25.7, "formula": "Al13Ga12N27Rh18Sc9", "electron_barrier_eV": 0.78, "hole_barrier_eV": 3.4, "interface_energy_J_per_m2": 0.56, "rough_electron_barrier_at_the_opposite_face_eV": 2.65, "k_mesh": [6, 6, 1], "largest_force_eV_per_angstrom": 0.019, "relaxation_settled": true, "thickest_mixed_layer_angstrom": 0.0, "contact_atoms": 27, "contact_atoms_over_3.6_angstrom_from_the_semiconductors": 20, "structure_from_the_learned_potential": {"lattice_angstrom": [[4.718, 2.724, 0.0], [-4.718, 2.724, 0.0], [1.584, -0.905, 38.249]], "species": ["Sc", "Rh", "Rh", "Rh", "Rh", "Rh", "Rh", "Sc", "N", "N", "Al", "Sc", "N", "Ga", "N", "N", "N", "Ga", "Ga", "Al", "Al", "Al", "N", "N", "N", "Ga", "Ga", "Ga", "N", "N", "N", "Al", "Al", "Al", "N", "N", "N", "Ga", "Ga", "Ga", "N", "N", "N", "Al", "Al", "Al", "N", "N", "N", "Ga", "Ga", "Ga", "N", "N", "N", "Al", "Al", "Al", "N", "N", "N", "Sc", "Sc", "Sc", "Rh", "Rh", "Rh", "Rh", "Rh", "Rh", "Sc", "Rh", "Sc", "Rh", "Rh", "Rh", "Sc", "Rh", "Rh"], "cartesian_positions_angstrom": [[-1.585, 2.726, -14.978], [0.723, 1.322, -14.813], [0.767, 4.142, -14.821], [3.187, 2.698, -14.822], [-0.026, 2.74, -12.732], [2.375, 4.1, -12.739], [-2.366, 4.063, -12.732], [0.001, 5.45, -11.011], [3.28, 3.701, -9.882], [-3.149, 3.484, -9.891], [-1.571, 2.722, -10.444], [1.575, 2.727, -10.422], [-0.126, 3.713, -9.889], [-0.027, 3.659, -7.94], [1.571, 2.723, -7.335], [-1.574, 2.724, -7.257], [0.0, 5.446, -7.243], [3.185, 3.639, -7.937], [1.56, 0.868, -7.941], [-1.572, 2.723, -5.372], [0.001, -0.001, -5.362], [1.573, 2.722, -5.407], [-3.144, 3.637, -4.808], [-1.58, 0.904, -4.808], [0.005, 3.626, -4.808], [-3.145, 3.632, -2.846], [-1.573, 0.908, -2.846], [0.0, 3.632, -2.846], [-1.573, 2.724, -2.178], [0.0, 0.0, -2.178], [1.573, 2.724, -2.178], [-1.573, 2.724, -0.286], [0.0, 0.0, -0.286], [1.573, 2.724, -0.286], [-3.145, 3.632, 0.286], [-1.573, 0.908, 0.286], [0.0, 3.632, 0.286], [-3.145, 3.632, 2.252], [-1.573, 0.908, 2.252], [0.0, 3.632, 2.252], [-1.573, 2.724, 2.919], [0.0, 0.0, 2.919], [1.573, 2.724, 2.919], [-1.572, 2.725, 4.798], [0.001, 0.0, 4.798], [1.574, 2.724, 4.798], [-3.147, 3.631, 5.398], [-1.572, 0.91, 5.398], [0.002, 3.631, 5.398], [0.006, 3.63, 7.336], [-3.152, 3.63, 7.336], [-1.573, 0.916, 7.336], [-1.574, 2.739, 8.034], [-0.012, 5.443, 8.034], [1.584, 2.719, 8.034], [-1.575, 2.786, 9.892], [1.628, 2.7, 9.892], [-0.049, 5.418, 9.893], [-3.205, 3.6, 10.592], [0.06, 3.599, 10.592], [-1.572, 0.98, 10.592], [-0.0, 1.82, 12.156], [-3.144, 1.82, 12.199], [-1.572, 4.54, 14.228], [-3.943, 3.174, 14.301], [0.797, 3.169, 14.299], [-1.57, 1.826, 14.303], [-2.36, 3.185, 16.568], [-0.008, 4.538, 16.57], [2.365, 3.172, 16.573], [-0.002, 1.82, 16.618], [-0.792, 0.448, 18.852], [-3.148, 1.821, 18.831], [1.579, 1.818, 18.852], [-0.792, 3.184, 18.852], [0.788, 3.184, 21.095], [3.142, 1.818, 21.172], [-1.583, 1.818, 21.099], [0.787, 0.446, 21.1]]}, "structure_relaxed_in_r2scan": {"lattice_angstrom": [[4.718, 2.724, 0.0], [-4.718, 2.724, 0.0], [1.57, -0.9, 38.243]], "species": ["Sc", "Rh", "Rh", "Rh", "Rh", "Rh", "Rh", "Sc", "N", "N", "Al", "Sc", "N", "Ga", "N", "N", "N", "Ga", "Ga", "Al", "Al", "Al", "N", "N", "N", "Ga", "Ga", "Ga", "N", "N", "N", "Al", "Al", "Al", "N", "N", "N", "Ga", "Ga", "Ga", "N", "N", "N", "Al", "Al", "Al", "N", "N", "N", "Ga", "Ga", "Ga", "N", "N", "N", "Al", "Al", "Al", "N", "N", "N", "Sc", "Sc", "Sc", "Rh", "Rh", "Rh", "Rh", "Rh", "Rh", "Sc", "Rh", "Sc", "Rh", "Rh", "Rh", "Sc", "Rh", "Rh"], "cartesian_positions_angstrom": [[-1.566, 2.719, -14.997], [0.741, 1.298, -14.832], [0.778, 4.144, -14.84], [3.216, 2.698, -14.848], [-0.017, 2.718, -12.741], [2.374, 4.095, -12.743], [-2.346, 4.075, -12.741], [-0.0, 5.448, -10.996], [3.264, 3.702, -9.876], [-3.146, 3.494, -9.875], [-1.574, 2.724, -10.463], [1.572, 2.724, -10.483], [-0.121, 3.701, -9.875], [-0.028, 3.659, -7.945], [1.572, 2.724, -7.323], [-1.573, 2.724, -7.252], [-0.001, 5.448, -7.239], [3.182, 3.642, -7.945], [1.562, 0.872, -7.945], [-1.574, 2.724, -5.377], [-0.0, 0.0, -5.368], [1.572, 2.725, -5.41], [-3.145, 3.639, -4.798], [-1.578, 0.906, -4.798], [0.004, 3.629, -4.798], [-3.145, 3.632, -2.846], [-1.573, 0.908, -2.846], [0.0, 3.632, -2.846], [-1.573, 2.724, -2.178], [0.0, 0.0, -2.178], [1.573, 2.724, -2.178], [-1.573, 2.724, -0.286], [0.0, 0.0, -0.286], [1.573, 2.724, -0.286], [-3.145, 3.632, 0.286], [-1.573, 0.908, 0.286], [0.0, 3.632, 0.286], [-3.145, 3.632, 2.252], [-1.573, 0.908, 2.252], [0.0, 3.632, 2.252], [-1.573, 2.724, 2.919], [0.0, 0.0, 2.919], [1.573, 2.724, 2.919], [-1.573, 2.725, 4.805], [-0.001, -0.0, 4.805], [1.573, 2.724, 4.805], [-3.148, 3.631, 5.392], [-1.573, 0.91, 5.392], [0.002, 3.631, 5.392], [0.006, 3.628, 7.345], [-3.152, 3.628, 7.345], [-1.574, 0.915, 7.345], [-1.573, 2.737, 8.015], [-0.012, 5.442, 8.015], [1.584, 2.717, 8.015], [-1.573, 2.778, 9.898], [1.618, 2.696, 9.898], [-0.048, 5.421, 9.898], [-3.205, 3.595, 10.553], [0.06, 3.599, 10.551], [-1.576, 0.977, 10.552], [-0.003, 1.816, 12.213], [-3.148, 1.817, 12.203], [-1.569, 4.54, 14.246], [-3.939, 3.165, 14.294], [0.805, 3.177, 14.295], [-1.587, 1.83, 14.298], [-2.355, 3.2, 16.583], [-0.011, 4.537, 16.584], [2.371, 3.16, 16.586], [-0.005, 1.817, 16.595], [-0.781, 0.457, 18.846], [-3.144, 1.816, 18.812], [1.567, 1.816, 18.844], [-0.782, 3.173, 18.843], [0.801, 3.183, 21.086], [3.154, 1.814, 21.189], [-1.573, 1.818, 21.084], [0.796, 0.449, 21.087]]}}], "notes_on_the_results": {"notes": ["the search could add or remove atoms at the chemical potentials given, as if from a reservoir, and the interface energy includes what that gained; had the two crystals been their only source, with pure elements left over or the alloy's proportions shifted, the same cells would give 2.19 J/m², or less if those elements reacted in turn"]}, "run_times": ["structure search with the learned potential PET-MAD, 2 runs (79 to 130 atoms): 371 to 617 s each on 16 vCPUs (AMD EPYC).", "r²SCAN relaxation in our DFT code (79 atoms): 146 s on 16 vCPUs (AMD EPYC).", "r²SCAN single point in our DFT code (79 atoms): 290 s on 16 vCPUs (AMD EPYC)."]}